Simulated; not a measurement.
{"formula": "Hf2ZrGe", "space_group": "Cmcm", "property": "optical response and colour of a metal", "method": {"name": "r²SCAN", "program": "dft", "known_error": "In our tests on 21 metals, its reflectance near 633 nm missed the measured one by 4 percentage points in the median, but by 19 to 28 in copper, TiN and AuAl₂, and in an earlier test by 38 in VN."}, "notes": ["The spectrum is that of independent particles, without local fields or spin–orbit coupling. The free electrons' damping isn't calculated, but taken as 0.1 eV. The transitions between bands are smeared by 0.1 eV, and their lifetimes, which would smooth peaks and dips, are left out.", "A reflectance is a flat surface's at normal incidence, and the colour is that of its mirror reflection in daylight. They and ε are means over polarisations. The film is free-standing and has that mean ε, and the sunlight is AM1.5G. The sphere is far smaller than the wavelength, and a value for a range is a mean over photon energy.", "The lowest plasmon is taken as the first energy at which ε₁ rises through zero with an ε₂ under 2, or under 5 if that zero is sharp. The strongest peak of energy loss can lie far higher. Over 8 eV ε₁ often grazes zero, so the plasmon can be many eV wide, and another zero could have counted. Its energy hasn't been tested against measurement."], "values": {"unscreened_plasma_energy_of_free_electrons_eV": 3.38, "least_unscreened_plasma_energy_over_polarisations_eV": 2.12, "polarisation_of_plasmon_and_onset": "along a", "lowest_plasmon_eV": 17.92, "interband_onset_eV": null, "reflectance_percent": {"450 nm": 49, "550 nm": 52, "633 nm": 57, "650 nm": 57}, "permittivity_at_633_nm": {"ε1": -0.48, "ε2": 24}, "interband_ε2": {"0.5 eV": 34, "0.75 eV": 25, "1 eV": 24, "1.25 eV": 26, "1.5 eV": 26, "2 eV": 23, "3 eV": 13, "5 eV": 9.1}, "plasmonic_quality_−ε1/ε2_at_633_nm": 0.02, "colour_CIELAB": {"L*": 77, "a*": 4, "b*": 5, "C*": 6}, "sunlight_absorbed_by_an_opaque_piece_percent": 46, "daylight_through_a_10_nm_film_percent": 25, "width_of_hyperbolic_range_eV": 0.0, "absorption_of_a_small_sphere_in_water_um2_per_um3": {"400 to 700 nm": 15, "700 to 1350 nm": 4.4}, "mean_interband_ε2_from_800_to_2500_nm": 26}, "structure": {"cell": {"a": 3.636, "b": 10.734, "c": 8.487}, "sites": [["Hf", "8f", 0, 0.1368, 0.0417], ["Zr", "4c", 0, 0.4384, 0.25], ["Ge", "4c", 0, 0.7338, 0.25]], "relaxed_in": "r²SCAN", "starting_structure": "a calculated one from the Alexandria database"}, "ground_state": {"method": "r²SCAN", "program": "dft", "energy_above_hull_meV_per_atom": 54, "magnetic_order": "none"}, "notes_on_the_results": {"notes": ["The free electrons' plasma energy is 3.38 eV (4.4 along a, 2.1 along b and 3.2 along c). The plasmon is given for light polarised along a, where the crystal conducts best. That polarisation's ε₁ first rises through zero at 0.84 eV, but with an ε₂ of 19 that is too damped to count as a plasmon. The lowest zero that is sharp, or has little loss, is the plasmon at 17.92 eV.", "For light polarised along a, the ε₂ of the transitions between bands is already over 1 at 0.3 eV, the lowest energy that is looked at, so no onset is given. A clear window, in which it stays under 1 just above the plasmon, is looked for only where the plasmon lies under 5 eV.", "At 633 nm, by axis, ε is −4.2 + 21i along a, 2.3 + 30i along b and 0.45 + 21i along c. Depending on the polarisation, it reflects 59% along a, 59% along b and 54% along c, a contrast of 4 points by the unrounded values.", "The absorption of a small sphere of it in water has no strong, clear peak between 0.5 and 5 eV, but rises to 51 μm² per μm³ by 5 eV. The sphere's plasmon needs ε₁ near −3.5 and a small ε₂.", "From 3.65 eV to 5.57 eV, ε₁ is negative for one polarisation and positive for another, and that is the widest of several such stretches. But to count as hyperbolic it has to be larger in size than ε₂ in both, and no such range is 0.05 eV wide. Within that stretch it comes nearest at 4.88 eV, where ε is 1.9 + 11i along a, −0.78 + 8.7i along b and −0.35 + 9.1i along c."]}, "run_times": {"this_property": ["r²SCAN single point with independent-particle optics (8 atoms, 400 k-points, 158 bands, k·p interpolation between the k-points): 2.6 min on 4 vCPUs (Intel Xeon)."]}}